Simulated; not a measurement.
{"formula": "Ce4Rh12Si", "space_group": "Im-3m", "property": "relaxed structure and formation energy", "method": {"name": "r²SCAN", "program": "dft", "known_error": "On alloys and other crystals with few anions or none in our tests, it missed measured formation enthalpies by 0.05 eV per atom and volumes by 1.5% on average. Its competing phases and elements may have used any of our builds. Put on one zero, their energies agreed within 0.13 meV per atom in nine of ten, but about one magnetic run in fifty ended in another state."}, "notes": ["A learned potential took the relaxation's first steps, and DFT finished it. No distortion of lower symmetry was looked for, except any that an order of spins or orbitals brings, so the crystal may be unstable against one.", "The hull is built from a list of measured and predicted phases of these elements, in the same method. Most of those were relaxed by a learned potential and then loosely by DFT, which in a few left the potential's cell as it was.", "In our tests the cohesive energies of 22 transition metals missed by 0.4 eV per atom on average, and a compound carries its elements' errors in proportion.", "The states at the Fermi level are averaged over about 0.1 eV.", "A label such as Rh1 counts that element's sites, in the structure's order.", "The formation energy is relative to fcc Ce, fcc Rh and diamond Si.", "Our list of phases has no other structure of this formula, so none was compared.", "r²SCAN leaves the 4f electron of trivalent Ce at the Fermi level, which can make an insulator a metal. A partly filled 4f shell has several states in r²SCAN, and a calculation can end in one that is up to 0.1 eV per atom above the lowest."], "structure": {"cell": {"a": 8.244}, "sites": [["Ce", "8c", 0.25, 0.25, 0.25], ["Rh", "12d", 0.25, 0, 0.5], ["Rh", "12e", 0.2789, 0, 0], ["Si", "2a", 0, 0, 0]], "relaxed_in": "r²SCAN", "before_relaxation": {"source": "a calculated one from the Materials Project", "space_group": "Im-3m", "cell": {"a": 8.252}, "sites": [["Ce", "8c", 0.25, 0.25, 0.25], ["Rh", "12d", 0.25, 0, 0.5], ["Rh", "12e", 0.2796, 0, 0], ["Si", "2a", 0, 0, 0]]}}, "values": {"formation_energy_eV_per_atom": -0.747, "energy_above_hull_meV_per_atom": 0, "cohesive_energy_eV_per_atom": 5.8, "band_gap_eV": 0.0, "states_at_fermi_level_per_eV_per_atom": 0.94, "unenhanced_sommerfeld_coefficient_mJ_per_K2_per_mol_of_atoms": 2.22, "density_g_per_cm3": 10.81, "volume_Å3_per_atom": 16.48, "magnetic_order": "none", "dimensions_of_bonding": 3, "is_polar": false, "nearest_neighbours_Å": {"Rh–Si": 2.3, "Rh–Rh": 2.75, "Ce–Rh": 2.91}, "neighbours": {"Ce": "12 Rh (6 at 2.91 and 6 at 2.92 Å) [cuboctahedron]", "Rh1": "8 Rh (4 at 2.75 and 4 at 2.91 Å) and 4 Ce at 2.91 Å [cuboctahedron]", "Rh2": "1 Si at 2.30 Å, 4 Rh at 2.75 Å and 4 Ce at 2.92 Å", "Si": "6 Rh at 2.30 Å [octahedron]"}, "shortest_distances_of_other_pairs_Å": {"Ce–Si": 3.57}, "lowest_mixture_of_other_formulas": [{"formula": "Ce2Rh6Si", "space_group": "Fm-3m", "share_of_atoms": 0.529, "formation_energy_eV_per_atom": -0.816, "structure_is_from": "Alexandria"}, {"formula": "CeRh3", "space_group": "Pm-3m", "share_of_atoms": 0.471, "formation_energy_eV_per_atom": -0.656, "structure_is_from": "the Materials Project"}], "energy_above_that_mixture_meV_per_atom": -6}, "notes_on_the_results": {"notes": ["The relaxed crystal is itself among the listed phases, one from the Materials Project, and the Materials Project or the COD lists a sample in its space group.", "No lower state came from starting with parallel or opposed spins."]}, "run_times": {"relaxation_and_ground_state": ["r²SCAN single point, 9 runs (17 atoms): from 9 s (5×5×5 k-mesh, light settings) to 28 s (5×5×5 k-mesh, spin-polarised, light settings) on 4 vCPUs (AMD EPYC), summing to 2.9 min.", "r²SCAN single point, 3 runs: from 11 s (17 atoms, 10×10×10 k-mesh) to 36 s (17 atoms, 5×5×5 k-mesh, spin-polarised, light settings) on 16 vCPUs (AMD EPYC), summing to 65 s.", "r²SCAN relaxation (17 atoms, 6×6×6 k-mesh, 4 steps): 10 s on 16 vCPUs (AMD EPYC).", "r²SCAN single point with band energies (17 atoms, 6×6×6 k-mesh, bands at 47 k-points): 9 s on 16 vCPUs (AMD EPYC).", "Together these used 34 vCPU-minutes."]}}